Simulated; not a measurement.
{"formula": "CoVS2", "space_group": "Pnma", "property": "magnetic ground state among collinear orders", "method": {"name": "r²SCAN", "program": "dft", "known_error": "On metals of V to Ni other than oxides and halides in our tests, it told rightly whether a magnet has a net moment or is an antiferromagnet in 82 of 96, made strong magnets' net moments 14% too large on average, and gave moments to 13 of 22 that have no magnetic order. Its competing phases and elements may have used any of our builds. Put on one zero, their energies agreed within 0.13 meV per atom in nine of ten, but about one magnetic run in fifty ended in another state."}, "notes": ["The moments are spins alone, and a site's is that within a sphere whose radius is about 0.4 of its atom's shortest bond.", "A label such as S1 counts that element's sites, in the structure's order.", "The polarisation is averaged over about 0.1 eV.", "Moments that are too large can reverse the polarisation's sign, as they do in iron.", "In our tests r²SCAN made most magnetic metals' net moments too large, a few by over half. A weak moment can be several times too large, and even a large one may not be real.", "Without a U, r²SCAN can turn an insulating sulfide or selenide with moments into a metal, as r²SCAN did GaV₄S₈ in our tests, though most such metals had no gap in HSE06 either.", "r²SCAN puts the magnetic metals Cr, Fe and Co too low in energy beside many of their compounds, so this crystal's energy above the hull may be too high."], "caution": "Some of these results are doubtful; see the notes after them.", "structure": {"cell": {"a": 5.848, "b": 3.311, "c": 12.701}, "sites": [["Co", "4c", 0.1207, 0.25, 0.1413], ["V", "4c", 0.2482, 0.25, 0.9347], ["S", "4c", 0.1674, 0.25, 0.5745], ["S", "4c", 0.2701, 0.25, 0.3064]], "relaxed_in": "r²SCAN", "starting_structure": "a calculated one from the Alexandria database"}, "values": {"magnetic_order": "ferrimagnetic", "kind_of_order_is_decided_in_this_method": true, "net_moment_μB_per_formula_unit": 0.03, "magnetisation_T": 0.005, "site_moments_μB": {"Co": -1.65, "V": 1.58, "S1": -0.09, "S2": -0.1}, "spin_polarisation_at_fermi_level_percent": 90, "list_of_orders": [{"order": "the ground state's order (spins opposed in all of the Co–V pairs at 2.73 Å, all at 2.89 Å, none of the V–V pairs at 3.76 Å, none of the Co–Co pairs at 4.02 Å and all of the Co–V pairs at 4.29 Å)", "energy_meV_per_magnetic_atom": 0}, {"order": "spins opposed in all of the Co–V pairs at 2.73 Å, all at 2.89 Å, none of the V–V pairs at 3.76 Å, all of the Co–Co pairs at 4.02 Å and all of the Co–V pairs at 4.29 Å", "energy_meV_per_magnetic_atom": 33}, {"order": "spins opposed in half of the Co–V pairs at 2.73 Å, all at 2.89 Å, half of the V–V pairs at 3.76 Å, half of the Co–Co pairs at 4.02 Å and half of the Co–V pairs at 4.29 Å", "energy_meV_per_magnetic_atom": 46}]}, "ground_state": {"method": "r²SCAN", "program": "dft", "energy_above_hull_meV_per_atom": 172}, "notes_on_the_results": {"notes": ["By their coarse meshes of k-points, the list's energies can be several meV off.", "Spins are opposed in all of the Co–V pairs at 2.73 Å and in all at 2.89 Å.", "This is the lowest state found from 60 collinear starts. The list's distances and energies, per Co or V atom, are from rougher runs with fewer k-points, on the structure relaxed from parallel spins. Some spins of a parallel start turned over by themselves, so there is no relaxed parallel state to compare with. The list leaves out further states, from +46 up."]}}